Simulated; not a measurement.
{"step": "MoCp(NH)* + H* → Mo(NH)* + CpH*", "abbreviations": {"CpH": "cyclopentadiene, C5H6", "Cp": "cyclopentadienyl, C5H5"}, "face": "β-Mo₂N(001)", "about": "Part of a network of reactions for the thermal atomic layer deposition of Mo2N on itself. The slab was cut from the crystal at rev-vdW-DF2's lattice (a = 4.244, c = 7.987 Å), and is 10.3 Å thick, with its lowest 67% of atoms held and Mo and N outermost. In rev-vdW-DF2 it had the lowest surface energy of 12 endings with the film's own formula, of 8 low-index faces that aren't polar, each in its smallest cell. In rev-vdW-DF2's tests of this slab with Cl, CO and an adatom, a finer k-mesh than the energies' moved an energy of adsorption by up to 0.03 eV (1.3%), a wider cell (where the site was the same) by 0.01 eV (0.4%), and more held layers by 0.01 eV (0.6%), where the percentages are of those energies' mean size. In rev-vdW-DF2 3.5% of the bulk crystal's phonon modes are imaginary, down to 125i cm⁻¹, so it may distort, though this slab didn't. By that functional's static energies this ending would take up more N wherever the film is stable, so a lone fragment here binds to a face that would probably be partly covered. Vibrations are taken on a rigid slab, so by the reduced mass the stretch of a bond to one of its N, other than H's, can be a quarter or more too low. The film is taken to be this form of the crystal, though it may grow in another, or be amorphous.", "method": "Plane-wave PAW DFT in our DFT code. rev-vdW-DF2 made the structures and vibrations, from starts that learned potentials proposed, and r²SCAN+rVV10, optB88-vdW and RPBE are single points on those structures. optB88-vdW is close kin to rev-vdW-DF2, so their agreement shows little, and RPBE has no dispersion, so it binds large fragments too weakly. A star marks what is adsorbed. Each fragment is alone in its cell on a clean face, where a film that grows is crowded and rough. Energies are electronic, with no zero-point energy unless they say so. The slab is Mo72N36, with its lowest 72 atoms held, in a cell of 1.08 nm² by 27.5 Å, with a dipole correction. Its k-mesh is 2×2 shifted for structures and 3×3 shifted for energies, which are extrapolated from a Gaussian smearing of 0.2 eV. Each energy had a search for lower electronic states. rev-vdW-DF2's also tested for a magnet, and the other methods have spin only where it found one. Wavenumbers are with the slab held still, so by the reduced mass the stretch of a bond to one of its atoms is too low, by up to about half where that atom is much the lighter. Reactants and products are each at their lowest found, and apart, from runs that aren't among those timed here. Atoms count as bonded within 1.22 times the sum of their covalent radii plus 0.1 Å, and hollows of different stacking aren't told apart.", "search": "The learned potential PET-MAD began 64 scans, and refined the lowest. Another learned potential climbed from 32 copies of the lowest tops. DFT tried 3 of the lowest paths, and a lower one may exist. Moves between sites and conformers are taken to be faster than the step. One calculator jumped between all these structures, which is the likely cause of any warning on its trajectory's energy.", "known_errors": ["Against 15 barriers of small molecules on Ru, Rh, Ir and NiAl, derived from measurements (three are those of functionals that match molecular beams, one of them RPBE), the mean absolute error was 0.41 eV (46% of the mean size) in rev-vdW-DF2, 0.50 (55%) in r²SCAN+rVV10, 0.35 (39%) in optB88-vdW and 0.16 (18%) in RPBE. On average rev-vdW-DF2 put the 7 from the gas 0.56 eV (77%) too low, the 5 splittings on the surface 0.29 eV (31%) too low and the 3 recombinations 0.28 eV (22%) too high. In rev-vdW-DF2, 29 differences between them of over 0.2 eV (0.87 on average) were 58% off, and 86% had the right sign. So rev-vdW-DF2 missed our pass mark (0.2 eV and 25%, with differences under 50% off and 85% right in sign). RPBE met it. Trends between faces are barely tested. No measured case had a halogen, a precursor or a large ligand, or was on Mo or a silicide.", "In all 26 whole reactions that were checked against tabulated enthalpies (of metal halides, carbonyls and RuO₄), all four methods put the way from the gaseous precursor to the film too far uphill, by a mean 1.6 to 1.9 eV a molecule (47% to 57% of the mean size). Their spread doesn't show this error, and how it's shared among the steps is unknown.", "A random 162 steps were searched again on PET-MAD alone, about three times as hard and from another seed. In rev-vdW-DF2 its top was over 0.1 eV lower (about 14% of a typical barrier) in 24, and that much higher in 11. Only 10 of the lower ones were converged saddles that lead to the products, and those were at most 0.5 eV lower.", "As a test of the program alone, VASP made r²SCAN+rVV10 single points on the same structures for 1099 steps of smaller fragments without spin. Its barriers differed from our DFT code's by a mean 0.004 eV (0.6% of their mean size), and by at most 0.03."], "outcome": "The top is a saddle that was converged on DFT's forces, with a negative curvature along its mode. DFT relaxations from its two sides gave the structures before and after it. Those could stop at 0.05 eV/Å, so either may be a shelf and no true minimum. It's the highest point of a path of several stages, not all of which DFT followed. The saddle's mode hardly changes the reacting Mo–C or C–H distance, so it's mainly another motion, such as a turn, a slide or an approach to the slab.", "top_above_the_reactants_eV": {"rev-vdW-DF2": 2.44, "r²SCAN+rVV10": 2.56, "optB88-vdW": 2.37, "RPBE": 2.71, "range": "0.34 eV, 13% of their mean size (0.19 eV without RPBE)"}, "reaction_energy_eV": {"rev-vdW-DF2": 1.12, "r²SCAN+rVV10": 1.27, "optB88-vdW": 1.17, "RPBE": 1.58, "range": "0.46 eV, 36% of their mean size (0.15 eV without RPBE)", "signs": "agree"}, "rates": {"about": "By transition-state theory, at kT/h over the highest in free energy of the top and the two sides, with no tunnelling, diffusion or count of equivalent paths. Where two fragments meet, a constant is per site, and is to be multiplied by both coverages. The adsorbate's atoms vibrate harmonically on a rigid slab, with imaginary modes and those under 50 cm⁻¹ raised to that, which understates the entropy of what is loosely bound.", "°C": [200, 300, 400], "forward": {"rev-vdW-DF2_zero_point_change_to_the_top_eV": 0.03, "rev-vdW-DF2_prefactor_over_the_top_at_300_°C_per_s": "8.6e+12", "log10_rate_constant_per_s": {"rev-vdW-DF2": [-13.4, -8.8, -5.5], "r²SCAN+rVV10": [-14.7, -9.8, -6.4], "optB88-vdW": [-12.7, -8.2, -5.0], "RPBE": [-16.3, -11.2, -7.6], "range": [3.6, 3.0, 2.6], "range_without_RPBE": [2.0, 1.6, 1.4]}}, "backward": {"rev-vdW-DF2_zero_point_change_to_the_top_eV": 0.01, "rev-vdW-DF2_prefactor_over_the_top_at_300_°C_per_s": "5.2e+13", "log10_rate_constant_per_s": {"rev-vdW-DF2": [-0.4, 2.1, 3.9], "r²SCAN+rVV10": [-0.2, 2.3, 4.1], "optB88-vdW": [0.8, 3.1, 4.7], "RPBE": [1.5, 3.7, 5.2], "range": [1.9, 1.6, 1.3], "range_without_RPBE": [1.2, 1.0, 0.8]}}}, "in_rev-vdW-DF2": {"apart": {"MoCp(NH)*": "Mo to 4 Mo and 1 N; N to 2 Mo", "H*": "H to 4 Mo", "Mo(NH)*": "Mo to 4 Mo; N to 1 Mo", "CpH*": "C to 2 Mo (×2); H to 1 Mo (×2); C to 1 Mo (×2)"}, "along_the_path": {"before": {"eV_against_the_top_on_the_structures_mesh": -0.87, "parting_Mo1–C6_Å": 2.61, "forming_C4–H14_Å": 1.14, "bonded": "Mo to 4 Mo; C to 1 Mo (×3); N to 1 Mo; H to 1 Mo"}, "top": {"eV_against_the_top_on_the_structures_mesh": 0.0, "parting_Mo1–C6_Å": 3.22, "forming_C4–H14_Å": 1.15, "bonded": "Mo to 5 Mo; C to 1 Mo (×4); H to 1 Mo"}, "after": {"eV_against_the_top_on_the_structures_mesh": -0.02, "parting_Mo1–C6_Å": 3.31, "forming_C4–H14_Å": 1.15, "bonded": "Mo to 5 Mo; C to 1 Mo (×4); H to 1 Mo"}}, "at_the_top": {"bonds_to_the_slab_Å": {"Mo1–Mo(s)": [2.55, 2.62, 2.67, 2.7, 3.34], "C2–Mo(s)": [2.25], "C6–Mo(s)": [2.3], "C8–Mo(s)": [2.59], "C10–Mo(s)": [2.63], "H14–Mo(s)": [2.03]}, "own_bonds_Å": {"C2–C4": 1.54, "C4–C6": 1.54, "C6–C8": 1.48, "C2–C10": 1.47, "C8–C10": 1.38, "Mo1–N12": 1.78, "C4–H14": 1.15}, "bader_charge_e": -0.66, "bader_charges_e": {"Mo1": 0.74, "C2": -0.25, "C4": 0.02, "C6": -0.24, "C8": -0.12, "C10": -0.11, "N12": -1.11}, "work_function_eV": {"clean": 4.15, "with_it": 4.06}, "d_band_centre_of_the_bonded_atoms_when_clean_eV": -0.31, "largest_move_of_a_slab_atom_Å": 0.18, "wavenumbers_cm-1": "41i 60 81 126 128 141 152 167 261 323 331 438 453 463 547 656 758 773 798 850 860 882 911 942 969 987 995 1045 1070 1155 1229 1244 1321 1462 1497 2465 2856 2946 2963 3078 3098 3451", "structure_Å": "Mo1 0.00 0.00 1.30; C2 3.99 -3.95 1.91; H3 4.80 -4.40 2.50; C4 3.75 -2.46 2.17; H5 4.01 -2.21 3.22; C6 2.24 -2.22 1.95; H7 1.83 -1.51 2.68; C8 1.67 -3.58 2.13; H9 0.62 -3.77 2.37; C10 2.66 -4.55 2.12; H11 2.50 -5.61 2.33; N12 -0.65 0.38 2.91; H13 -1.07 0.53 3.83; H14 4.46 -1.72 1.66; Mo(s) 0.09 -0.03 -2.04; Mo(s) 1.57 1.46 -0.29; Mo(s) -1.42 -1.55 -0.27; Mo(s) 1.63 -1.57 -0.17; Mo(s) -1.46 1.42 -0.24; Mo(s) 4.57 -4.44 -0.21; Mo(s) 1.60 -4.52 -0.29; Mo(s) 4.60 -1.53 -0.36"}}, "doubts": ["Some of these results are doubtful; see the notes after them."], "notes_on_the_results": {"doubts": ["Mo(NH)* had the program's warning on its electronic state: density in vacuum."]}, "run_times": ["a search for a fragment's poses with the learned potential PET-MAD (121 atoms): 1,044 s on 16 vCPUs (AMD EPYC).", "a search for a step's saddles with the learned potential PET-MAD (122 atoms): 5,621 s on 16 vCPUs (Intel Xeon).", "rev-vdW-DF2 search for a saddle and its ends in our DFT code, with the learned potential PET-MAD choosing the steps (122 atoms): 9,355 s on 16 vCPUs (Intel Xeon).", "rev-vdW-DF2 relaxation of a slab in our DFT code (108 atoms): 56 s on 16 vCPUs (AMD EPYC).", "rev-vdW-DF2 single point on a slab in our DFT code, with a search for lower electronic states, 3 runs (108 to 122 atoms): 31 to 1,487 s each on 16 vCPUs (AMD EPYC, Intel Xeon).", "r²SCAN+rVV10 single point on a slab in our DFT code, with a search for lower electronic states, 2 runs (108 to 122 atoms): 227 to 367 s each on 16 vCPUs (AMD EPYC).", "optB88-vdW single point on a slab in our DFT code, with a search for lower electronic states, 2 runs (108 to 122 atoms): 95 to 146 s each on 16 vCPUs (Intel Xeon).", "RPBE single point on a slab in our DFT code, with a search for lower electronic states, 2 runs (108 to 122 atoms): 96 to 122 s each on 16 vCPUs (AMD EPYC, Intel Xeon).", "searches for saddles and their ends with a learned potential, and not DFT (122 atoms): 21 s on one shared H100.", "rev-vdW-DF2 force constants of an adsorbate by finite differences in our DFT code, 3 runs (122 atoms): 1,071 to 2,407 s each on 16 vCPUs (Intel Xeon)."]}